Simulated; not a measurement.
{"fragment": "Mo(N(CH3)2)3", "formula": "MoC6H18N3", "face": "Mo(111)", "about": "Part of a network of reactions for the thermal atomic layer deposition of Mo on itself. The slab was cut from the crystal at rev-vdW-DF2's lattice (a = 3.149 Å), and is 9.7 Å thick, with its lowest 50% of atoms held. In rev-vdW-DF2 its surface energy is 8% above that of the lowest face that was tried, (110). In rev-vdW-DF2's tests of this slab with Cl, CO and an adatom, a finer k-mesh than the energies' moved an energy of adsorption by up to 0.03 eV (1.5%), a wider cell (where the site was the same) by 0.010 eV (0.6%), and more held layers by 0.06 eV (3.7%), where the percentages are of those energies' mean size.", "method": "Plane-wave PAW DFT. rev-vdW-DF2 made the structures and vibrations, from starts that learned potentials proposed, and r²SCAN+rVV10, optB88-vdW and RPBE are single points on those structures. optB88-vdW is close kin to rev-vdW-DF2, so their agreement shows little, and RPBE has no dispersion, so it binds large fragments too weakly. A star marks what is adsorbed. Each fragment is alone in its cell on a clean face, where a film that grows is crowded and rough. Energies are electronic, with no zero-point energy unless they say so. The slab is Mo108, with its lowest 54 atoms held, in a cell of 1.55 nm² by 27.5 Å, with a dipole correction. Its k-mesh is 2×2 shifted for structures and 2×2 shifted for energies, which are extrapolated from a Gaussian smearing of 0.2 eV. Each energy had a search for lower electronic states. rev-vdW-DF2's also tested for a magnet, and the other methods have spin only where it found one. Free molecules and solids were relaxed in rev-vdW-DF2 too, in cells and meshes of their own, and each method has one cutoff for them and the slab. Atoms count as bonded within 1.22 times the sum of their covalent radii plus 0.1 Å, and hollows of different stacking aren't told apart. Wavenumbers are with the slab held still, so by the reduced mass the stretch of a bond to one of its atoms is too low, by up to about half where that atom is much the lighter.", "search": "The learned potential PET-MAD relaxed 112 starts, which were made by docking it at random sites. It then tried 96 changes to the lowest. Another learned potential relaxed 144 more starts. DFT relaxed 3 of the proposed structures.", "known_errors": ["Against 9 binding energies of H, O and small molecules on Ru, Rh and Ir, derived from measurements, the mean absolute error was 0.33 eV (29% of the mean size) in rev-vdW-DF2, 0.49 (43%) in r²SCAN+rVV10, 0.33 (29%) in optB88-vdW and 0.29 (25%) in RPBE. In rev-vdW-DF2, all of them were too strong. RPBE's error is mostly that of NH₃ and two alkanes, which it binds too weakly or not at all. In rev-vdW-DF2, 7 differences between them of over 0.2 eV (0.61 on average) were 25% off, and 100% had the right sign. So rev-vdW-DF2 missed our pass mark (0.2 eV and 25%, with differences under 50% off and 85% right in sign). Trends between faces are barely tested. No measured case had a halogen, a precursor or a large ligand, or was on Mo or a compound.", "In all 26 whole reactions that were checked against tabulated enthalpies (of metal halides, carbonyls and RuO₄), all four methods put the way from the gaseous precursor to the film too far uphill, by a mean 1.6 to 1.9 eV a molecule (47% to 57% of the mean size). Their spread doesn't show this error, and how it's shared among the steps is unknown.", "A random 75 early fragments were searched again, about three times as hard and from another seed. In rev-vdW-DF2 that found a state over 0.1 eV lower (3% of a mean formation energy) in 6 of them, by at most 0.8 eV. The larger ones among them had had about 50 to 65 starts on PET-MAD, where later ones have 112."], "first_starts_that_became_something_else_on_PET-MAD": {"Mo(N(CH3)2)2* + N(CH3)2*": 1}, "formation_energy_eV": {"reaction": "Mo(solid) + 6 CH4(g) + 3 NH3(g) → Mo(N(CH3)2)3* + 7.5 H2(g)", "rev-vdW-DF2": 1.99, "r²SCAN+rVV10": 2.39, "optB88-vdW": 1.71, "RPBE": 5.39, "range": "3.68 eV, 128% of their mean size (0.68 eV without RPBE)", "signs": "agree"}, "in_rev-vdW-DF2": {"bonded": "Mo to 7 Mo; N to 1 Mo (×3)", "bonds_to_the_slab_Å": {"Mo1–Mo(s)": [2.64, 2.69, 2.69, 2.69, 3.12, 3.12, 3.12], "N6–Mo(s)": [2.12], "N15–Mo(s)": [2.12], "N24–Mo(s)": [2.12]}, "own_bonds_Å": {"Mo1–N6": 2.29, "C2–N6": 1.47, "N6–C7": 1.48, "Mo1–N15": 2.29, "C11–N15": 1.48, "N15–C16": 1.47, "Mo1–N24": 2.29, "C20–N24": 1.48, "N24–C25": 1.48}, "bader_charge_e": -0.74, "bader_charges_e": {"Mo1": 0.8, "C2": 0.31, "N6": -1.09, "C7": 0.3, "C11": 0.3, "N15": -1.09, "C16": 0.31, "C20": 0.3, "N24": -1.09, "C25": 0.31}, "work_function_eV": {"clean": 4.27, "with_it": 3.71}, "d_band_centre_of_the_bonded_atoms_when_clean_eV": -0.17, "largest_move_of_a_slab_atom_Å": 0.18, "wavenumbers_cm-1": "40 71 75 84 97 98 152 153 180 186 190 191 198 213 213 226 237 246 248 269 271 328 338 339 418 418 451 503 503 527 886 886 893 997 1001 1001 1053 1059 1060 1091 1094 1095 1110 1111 1117 1182 1182 1189 1367 1372 1372 1391 1391 1395 1399 1410 1410 1414 1423 1423 1439 1439 1447 1447 1448 1460 2874 2875 2876 2880 2882 2886 2921 2922 2924 2927 2929 2930 3009 3010 3011 3032 3034 3036", "structure_Å": "Mo1 0.00 0.00 1.11; C2 1.30 -2.48 2.91; H3 1.38 -2.04 3.92; H4 2.19 -2.23 2.33; H5 1.27 -3.58 3.02; N6 0.08 -2.00 2.23; C7 -1.06 -2.56 2.98; H8 -0.92 -3.64 3.14; H9 -1.15 -2.07 3.97; H10 -1.99 -2.43 2.42; C11 2.74 0.36 2.98; H12 3.10 -0.52 2.43; H13 2.37 0.04 3.97; H14 3.61 1.03 3.14; N15 1.69 1.07 2.23; C16 1.50 2.36 2.91; H17 0.83 3.01 2.32; H18 2.46 2.89 3.01; H19 1.07 2.21 3.92; C20 -1.68 2.20 2.98; H21 -2.70 2.61 3.14; H22 -1.22 2.03 3.97; H23 -1.10 2.94 2.42; N24 -1.77 0.93 2.23; C25 -2.79 0.11 2.91; H26 -2.45 -0.18 3.92; H27 -3.73 0.69 3.02; H28 -3.02 -0.79 2.32; Mo(s) 0.00 0.00 -1.53; Mo(s) -2.21 -1.28 -0.68; Mo(s) 2.21 -1.28 -0.68; Mo(s) 0.00 2.56 -0.68; Mo(s) 2.18 1.25 0.17; Mo(s) -0.01 -2.52 0.17; Mo(s) -2.17 1.27 0.17"}, "run_times": ["a search for a fragment's poses with the learned potential PET-MAD (136 atoms): 1,636 s on 16 vCPUs (Intel Xeon).", "relaxations with a learned potential, and not DFT (136 atoms): 46 s on one shared H100.", "rev-vdW-DF2 relaxation of a slab, 4 runs (108 to 136 atoms): 110 to 1,707 s each on 16 vCPUs (AMD EPYC, Intel Xeon).", "rev-vdW-DF2 single point on a slab, with a search for lower electronic states, 3 runs (108 to 136 atoms): 54 to 924 s each on 16 vCPUs (AMD EPYC, Intel Xeon).", "r²SCAN+rVV10 single point on a slab, with a search for lower electronic states, 2 runs (108 to 136 atoms): 330 to 648 s each on 16 vCPUs (Intel Xeon).", "optB88-vdW single point on a slab, with a search for lower electronic states, 2 runs (108 to 136 atoms): 64 to 162 s each on 16 vCPUs (AMD EPYC, Intel Xeon).", "RPBE single point on a slab, with a search for lower electronic states, 2 runs (108 to 136 atoms): 70 to 221 s each on 16 vCPUs (AMD EPYC, Intel Xeon).", "rev-vdW-DF2 force constants of an adsorbate by finite differences in the DFT code, 5 runs (136 atoms): 1,145 to 3,092 s each on 16 vCPUs (AMD EPYC, Intel Xeon)."]}